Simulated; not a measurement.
{"property": "XPS core-level shifts at a defect", "host": "zinc-blende ZnSe", "formula": "ZnSe", "space_group": "F-43m", "defect": "In on a site of Zn next to N on a site of Se", "symbol": "In_Zn–N_Se(0)", "charge": 0, "series": ["Core-level shifts of In in zinc-blende ZnSe", "Core-level shifts of N in zinc-blende ZnSe", "Core-level shifts of the host's atoms around a guest on a site of Zn next to N on a site of Se in zinc-blende ZnSe"], "method": "Every value is calculated by DFT, and not measured, in the plane-wave PAW program VASP 6.6.1. The cell has 216 sites, on a lattice from r²SCAN in our DFT code, with one mean-value k-point, a cutoff of 410 eV, a finer grid for the density than usual and the PAW files In_d, N, Se_GW and Zn. The start is the lowest state of this charge in an earlier search of many sites, shapes and spins, in r²SCAN and HSE06. Its relaxation is in the meta-GGA r²SCAN, as a closed shell. That state's bonds, charges and core levels are used to choose at most three atoms, within 5.5 Å of the defect. On that structure, r²SCAN, the screened hybrid HSE06 and the GGA PBEsol give each one's binding energy as the difference of two total energies (ΔSCF), without and with a whole core hole. Its electron leaves the cell, the valence electrons relax, and the atoms and the other core electrons are held. The hole has no spin, and there is no spin–orbit coupling. Such an energy holds a constant of the PAW file, so only its shift is given, from a reference in the same supercell. Our own code aligns each cell with the perfect one by its far atoms' core levels, and takes out the potential of a charged defect's images, as Kumagai and Oba's point charges (Phys. Rev. B 89, 195205) in the crystal's calculated static permittivity. Bader charges are from critic2, with the smooth valence density summed in the whole density's basins, so they can differ from all-electron ones. The warm-ups start from neutral atoms' density, which in a charged cell draws a harmless warning from VASP's mixer (BRMIX).", "definitions": "A positive shift is to a higher binding energy. It's that between two peaks of one sample, with one Fermi level, in the limit of few defects. A defect that moves the Fermi level also moves all the peaks together, which isn't counted. A charged defect's own potential is counted, with no screening by free carriers or by a nearby defect of the other sign. The initial-state part is from the Kohn–Sham core level in the ground state, and the screening part is the rest, which is negative where the electrons screen the hole better than at the reference. The final state is the one that an SCF with a closed shell reached, and there are no satellites, widths or intensities. Few atoms lie beside a dilute defect, so a shift doesn't show that its peak could be seen. A small v is a vacancy.", "lab_check": "This method missed its lab check, whose mark was a mean miss of 25%. On 36 shifts of a host's atom with one or two known bonds changed, r²SCAN's mean miss was 0.63 eV, or 56% of the measured shifts' mean size (59% in HSE06 and 52% in PBEsol). Of the 34 that were measured at 0.3 eV or more, it gave 33 the right sign and 1 almost no shift, but it gave the smaller shift of Si–H in silicon the wrong sign. All are lines of O, C, Si, Ge or As, so no metal's line was checked, and none was measured at a lone defect in a bulk crystal. They are of the same bond at a surface, at an interface or in a film, where its strain, screening and charge differ. Our shift was too large in 13 of the 14 where our defect was charged (mostly O–H), and too small in 15 of the 22 where it was neutral. On 6 shifts between two forms of a guest, mostly in heavily doped or implanted samples, r²SCAN's mean miss was 2.55 eV (89%), with every sign right. Most of that miss is from two shifts in SiO₂ between forms of opposite charge, which it made about 2.5 times too large.", "known_error": "In our tests in r²SCAN, a cell about twice as large moved 35 shifts at 16 charged defects by a mean 0.02 eV (1.5% of their mean size) and at most 0.08, and 12 shifts at 6 neutral ones by a mean 0.04 eV (6%) and at most 0.15, at a deep defect in silicon. A cutoff of 600 eV with harder PAW files for the light elements moved 20 shifts by a mean 0.01 eV (0.7%). Like atoms' core levels in the perfect cells differ by up to 0.04 eV, and mostly by under 0.01, so a shift of under 0.1 eV means little. Searching 61 defects again, with three times the random moves, found a lower state at 7 of their 183 stable charges (4%).", "lines": [{"line": "In 3d", "atom": "In1", "which": "the defect's own In", "neighbours_in_r²SCAN": "1 N at 2.12 Å and 3 Se at 2.64 to 2.65 Å", "Bader_charge_in_r²SCAN_e": 1.26, "against": "the line of In_Zn(+1) in the same crystal", "shift_eV": {"r²SCAN": -0.59, "HSE06": -0.6, "PBEsol": -0.54}, "agreement_between_methods": "The three methods agree on the sign. They span 0.06 eV, or 10% of their mean size.", "parts_in_r²SCAN_eV": {"initial_state": -0.66, "screening": 0.07}, "alignment_and_images_included_in_r²SCAN_eV": -0.27, "reference_sites_in_r²SCAN": [{"neighbours": "4 Se at 2.59 Å", "Bader_charge_e": 1.13}]}, {"line": "N 1s", "atom": "N2", "which": "the defect's own N", "neighbours_in_r²SCAN": "3 Zn at 1.99 Å and 1 In at 2.12 Å", "Bader_charge_in_r²SCAN_e": -1.43, "against": "the line of N_Se(-1) in the same crystal", "shift_eV": {"r²SCAN": 0.66, "HSE06": 0.72, "PBEsol": 0.59}, "agreement_between_methods": "The three methods agree on the sign. They span 0.13 eV, or 20% of their mean size.", "parts_in_r²SCAN_eV": {"initial_state": 0.76, "screening": -0.1}, "alignment_and_images_included_in_r²SCAN_eV": 0.29, "reference_sites_in_r²SCAN": [{"neighbours": "4 Zn at 1.96 Å", "Bader_charge_e": -1.44}]}, {"line": "Zn 2p", "atom": "Zn4", "which": "the Zn whose bonds the defect changes most, or one of several such, which is on or near a site of its own, 2.0 Å from the nearest part of the defect", "neighbours_in_r²SCAN": "1 N at 1.99 Å and 3 Se at 2.51 to 2.54 Å", "Bader_charge_in_r²SCAN_e": 0.91, "against": "the line of Zn in the perfect crystal", "shift_eV": {"r²SCAN": -0.25, "HSE06": -0.26, "PBEsol": -0.24}, "agreement_between_methods": "The three methods agree on the sign. They span 0.02 eV, or 8% of their mean size.", "parts_in_r²SCAN_eV": {"initial_state": -0.33, "screening": 0.08}, "alignment_and_images_included_in_r²SCAN_eV": 0.02, "reference_sites_in_r²SCAN": [{"neighbours": "4 Se at 2.45 Å", "Bader_charge_e": 0.81}]}], "structure_in_r²SCAN": {"shape": "One In lies 0.41 Å from a 4-fold site of Zn, with 1 N at 2.12 Å, 3 Se at 2.64 to 2.65 Å and 3 Zn at 3.35 Å. One N lies on a 4-fold site of Se, with 3 Zn at 1.99 Å and 1 In at 2.12 Å. Those two atoms are 2.12 Å apart.", "largest_force_eV_per_Å": 0.02, "triplet_above_the_closed_shell_at_this_structure_and_k_point_eV": 2.29, "nearest_and_most_shifted_atoms": {"columns": "atom, x, y and z (Å from the defect's middle), Bader charge (e), and initial-state shift (eV; In 3d, N 1s, Se 3d and Zn 2p) from its own site in the perfect crystal, or for one of the defect's own atoms from its reference", "rows": ["In1 0.612 0.612 -0.613 +1.26 -0.66", "N2 -0.612 -0.612 0.613 -1.43 +0.76", "Zn3 -1.756 0.556 1.754 +0.91 -0.33", "Zn4 0.556 -1.755 1.755 +0.91 -0.33", "Zn5 -1.754 -1.754 -0.556 +0.91 -0.33", "Se6 2.268 2.268 0.617 -0.82 +0.25", "Se7 2.268 -0.618 -2.269 -0.82 +0.25", "Se8 -0.618 2.269 -2.269 -0.82 +0.25", "Se9 -3.342 -0.563 3.341 -0.82 -0.11", "Se10 -3.341 -3.341 0.563 -0.82 -0.11", "Se11 -0.563 -3.342 3.342 -0.82 -0.11", "Se12 -0.597 2.180 3.329 -0.82 -0.07", "Se13 2.181 -0.596 3.330 -0.82 -0.07", "Se14 2.181 -3.330 0.596 -0.82 -0.07", "Se15 -0.596 -3.330 -2.181 -0.82 -0.07", "Se16 -3.330 2.181 0.596 -0.82 -0.07", "Zn17 3.678 0.863 -3.678 +0.81 +0.12", "Zn18 0.863 3.678 -3.679 +0.81 +0.12"]}, "references": {"In_Zn(+1)": "One In lies on a 4-fold site of Zn, with 4 Se at 2.59 Å.", "N_Se(-1)": "One N lies on a 4-fold site of Se, with 4 Zn at 1.96 Å."}, "primitive_cell_Å": ["2.8333 -2.8333 0.0000", "-2.8333 0.0000 -2.8333", "2.8333 2.8333 0.0000"], "supercell_matrix": [[-3, 0, 3], [-3, 0, -3], [-3, -6, -3]], "nearest_image_Å": 17}, "run_times": ["r²SCAN relaxation in VASP, with core levels and a triplet's single point, 3 runs (216 atoms): 1,741 to 3,584 s each on 16 vCPUs (AMD EPYC, Intel Xeon).", "r²SCAN relaxation of the perfect cell in VASP, with core levels (216 atoms): 1,062 s on 16 vCPUs (Intel Xeon).", "r²SCAN single point in VASP, and its Bader charges in critic2, 4 runs (216 atoms): 980 to 1,541 s each on 16 vCPUs (AMD EPYC, Intel Xeon).", "r²SCAN single points without a core hole and with each, in VASP, from a semilocal warm-up, 5 runs (216 atoms): 1,565 to 6,858 s each on 16 vCPUs (AMD EPYC, Intel Xeon).", "HSE06 single point without a core hole, in VASP, from a semilocal warm-up, 4 runs (216 atoms): 6,831 to 9,176 s each on 16 vCPUs (AMD EPYC, Intel Xeon).", "HSE06 single point with a core hole, in VASP, from a semilocal warm-up, 7 runs (216 atoms): 5,053 to 11,462 s each on 16 vCPUs (AMD EPYC, Intel Xeon).", "PBEsol single points without a core hole and with each, in VASP, from a semilocal warm-up, 5 runs (216 atoms): 865 to 2,592 s each on 16 vCPUs (AMD EPYC, Intel Xeon).", "PBEsol single point without a core hole, in VASP, from a semilocal warm-up (216 atoms): 581 s on 16 vCPUs (Intel Xeon)."]}